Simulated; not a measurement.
{"formula": "Ca2LaNbO6", "space_group": "R3", "property": "spontaneous polarisation and its reversal", "method": {"name": "r²SCAN, by the Berry phase along a path from a relaxed non-polar structure, at 0 K", "program": "The DFT code, with our own scripts for that structure, the path, the branch and the barrier", "known_error": "In our tests on 22 ferroelectric phases, the polarisation at 0 K was typically 28% from the one measured at finite temperature and usually too high, by half or more in all five with barriers under 5 meV per atom. At worst it was 6.6 times the measured one in SrBi₂Ta₂O₉ and 3.5 times in Sn₂P₂S₆, or 1.9 and 2.3 times other published values, which we took up only after seeing those misses. No measurement tests the barrier or the field."}, "notes": ["The polarisation is the change from the reference, a non-polar structure halfway to the reversed crystal, on the one branch that the Berry phase follows over 7 points of a path from there to the crystal, which are interpolated and not relaxed. It is the charge that this route carries, and one that moves other atoms, or turns whole molecules, can give another size or the opposite sign.", "The reference was relaxed with its symmetry held, and is given with its own axes, origin and order of sites.", "The shifts of the crystal's sites run from the reference to the crystal, and are measured from the mean of the O atoms.", "The ideal field comes from the path's steepest slope of the energy against the polarisation, with the whole crystal turning over at once. Real crystals switch at far lower fields, by moving the walls between domains, if they don't break down first.", "Of three far references that were found, DFT was given only the one that a learned potential, PET-OMat, chose after relaxing each itself. No value here is the potential's.", "References were sought only in the crystal's primitive cell. An antipolar order that needs a larger cell wasn't tried, and could lie far lower, even below the crystal.", "The remaining notes are on the crystal's structure and ground state.", "The crystal lies 60 meV per atom above another structure of this formula, one built by analogy with a form of Ca₂NdNbO₆, in space group Pc.", "In a wide-gap oxide of Ti, V, Nb, Ta, Mo or W, the gap in r²SCAN is typically 0 to 15% below the measured edge of absorption, by our tests."], "caution": "Some of these results are doubtful; see the notes after them.", "structure": {"cell": {"a": 5.771, "c": 14.967}, "sites": [["Ca", "3a", 0, 0, 0], ["Ca", "3a", 0, 0, 0.4956], ["La", "3a", 0, 0, 0.2241], ["Nb", "3a", 0, 0, 0.71], ["O", "9b", 0.0163, 0.3926, 0.4383], ["O", "9b", 0.066, 0.6712, 0.2839]], "relaxed_in": "r²SCAN", "starting_structure": "a calculated one from the Alexandria database"}, "values": {"spontaneous_polarisation_μC_per_cm2": 68.3, "switching_barrier_upper_bound_meV_per_atom": 47.2, "polar_well_depth_upper_bound_meV_per_atom": 30.1, "ideal_switching_field_upper_bound_MV_per_cm": 27.1, "its_components_along_the_axes_μC_per_cm2": {"c": 68.3}, "quanta_between_branches_μC_per_cm2": {"c": 167}, "shifts_along_the_polarisation_Å": {"Ca1": 1.28, "Ca2": 0.32, "La": 0.44, "Nb": 0.23, "O1": -0.11, "O2": 0.11}, "reference_band_gap_eV": 3.88, "reference_energy_above_the_crystal_meV_per_atom": 30.1, "reference_structure": {"space_group": "R-3", "cell": {"a": 5.929, "c": 14.245}, "sites": [["Ca", "6c", 0, 0, 0.2797], ["La", "3a", 0, 0, 0], ["Nb", "3b", 0, 0, 0.5], ["O", "18f", 0.0223, 0.2813, 0.5842]]}}, "ground_state": {"method": "r²SCAN", "program": "dft", "energy_above_hull_meV_per_atom": 60, "magnetic_order": "none"}, "notes_on_the_results": {"notes": ["The path has a hump, 51% of the way from the crystal to the reference. It may be far smaller or absent on a better path, and another route could be easier. Without the hump, the barrier would be the reference's own height.", "The path has a gap at every point that was calculated.", "Another reference, in space group R32, lies 372 meV per atom above the crystal. Its unrelaxed path's barrier is 372 meV per atom. By that route the polarisation would be 98.4 μC/cm² along −c, since other atoms end in other places, and so more or less charge is carried across the crystal.", "The search went on to far references, which take a large shear, or a shift of over 1.2 Å for some atom or 0.56 Å as a root mean square. Their paths' values are printed only for comparison, since a real crystal may well not switch by so long a route.", "A far one, in space group R32, lies 189 meV per atom above the crystal. Its unrelaxed path's barrier is 278 meV per atom, and it carries 68.3 μC/cm²."]}, "run_times": {"this_property": ["r²SCAN relaxation, 3 runs (10 atoms, 4×4×4 k-mesh): from 14 s (8 steps) to 15 s (7 steps) on 4 vCPUs (AMD EPYC), summing to 43 s.", "r²SCAN single point, 3 runs (10 atoms): from 12 s (320 k-points) to 15 s (7×7×7 k-mesh) on 4 vCPUs (AMD EPYC), summing to 40 s.", "r²SCAN single point with band energies, 9 runs (10 atoms, 4×4×4 k-mesh): from 6 s (bands at 15 k-points) to 15 s (bands at 61 k-points) on 4 vCPUs (AMD EPYC), summing to 95 s.", "r²SCAN single point with Berry-phase polarisation, 23 runs (10 atoms): from 7 s (5×5×5 k-mesh) to 18 s (6×6×6 k-mesh) on 4 vCPUs (AMD EPYC), summing to 4.0 min.", "The learned potential PET-OMat, screening of polarisation-switching paths (10 atoms, 3 paths): 18 s on 4 vCPUs (AMD EPYC).", "Together these used 29 vCPU-minutes."]}}